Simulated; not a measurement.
{"formula": "Pa2BrCl8", "space_group": "C2/m", "property": "magnetic ground state among collinear orders", "method": {"name": "r²SCAN+rVV10", "program": "dft", "known_error": "On compounds of Ce, Yb and the actinides in our tests, it told rightly whether a magnet has a net moment or is an antiferromagnet in 29 of 41, and gave moments to 30 of 43 that have no magnetic order. Its competing phases and elements may have used any of our builds. Put on one zero, their energies agreed within 0.13 meV per atom in nine of ten, but about one magnetic run in fifty ended in another state."}, "notes": ["The moments are spins alone, and a site's is that within a sphere whose radius is about 0.4 of its atom's shortest bond.", "The values with spin–orbit coupling rest on a further run, with no atom moved and the spins started along c. All the others leave it out.", "Few compounds of Pa have been made, so a missing competing phase is likelier than usual.", "A partly filled 5f shell has several states in r²SCAN, and a calculation can end in one that is up to 0.1 eV per atom above the lowest, with another gap and another ranking of the magnetic orders.", "The moments on protactinium are the spins alone, without the orbital moment, which opposes the spin and is usually as large or larger. The real moments on protactinium, and their order, may be quite different, or they may vanish.", "r²SCAN puts the filled 5f levels of protactinium too high and the empty ones too low, so the real gap may be much wider than r²SCAN's, as it was by 1.5 to 2 eV in our tests of three dioxides."], "caution": "Some of these results are doubtful; see the notes after them.", "structure": {"cell": {"a": 7.406, "b": 11.39, "c": 9.039, "beta": 98.72}, "sites": [["Pa", "4i", 0.1333, 0, 0.7163], ["Br", "2a", 0, 0, 0], ["Cl", "4i", 0.2148, 0, 0.4367], ["Cl", "4i", 0.4671, 0, 0.8116], ["Cl", "8j", 0.1205, 0.22, 0.7115]], "relaxed_in": "r²SCAN+rVV10", "starting_structure": "a calculated one from the Alexandria database"}, "values": {"magnetic_order": "ferromagnetic", "kind_of_order_is_decided_in_this_method": false, "net_moment_μB_per_formula_unit": 1.0, "magnetisation_T": 0.031, "site_moments_μB": {"Pa": 0.43}, "with_spin_orbit": {"sizes_of_spin_moments_μB": {"Pa": 0.33}, "net_spin_moment_μB_per_formula_unit": 0.79}, "without_it_on_the_same_k_points": {"sizes_of_spin_moments_μB": {"Pa": 0.43}, "net_spin_moment_μB_per_formula_unit": 1.0}, "list_of_orders": [{"order": "spins opposed in none of the Pa–Pa pairs at 4.10 Å, none at 5.77 Å and half at 6.79 Å", "energy_meV_per_magnetic_atom": 0.0}, {"order": "parallel spins", "energy_meV_per_magnetic_atom": 0}, {"order": "spins opposed in none of the Pa–Pa pairs at 4.10 Å, none at 5.77 Å and all at 6.79 Å", "energy_meV_per_magnetic_atom": 0.0}, {"order": "spins opposed in none of the Pa–Pa pairs at 4.10 Å, all at 5.77 Å and half at 6.79 Å", "energy_meV_per_magnetic_atom": 0.7}]}, "ground_state": {"method": "r²SCAN+rVV10", "program": "dft", "energy_above_hull_meV_per_atom": 93}, "notes_on_the_results": {"notes": ["By their coarse meshes of k-points, the list's energies can be several meV off.", "The lowest orders that were compared lie within 1 meV per magnetic atom of each other, so in this method the crystal would order only below about 10 K, if at all, unless other pairs of spins couple more strongly.", "The crystal's relaxation moved far from the starting structure.", "The magnetic order is undecided, since the lowest states are too close to rank with confidence. One of them has opposed spins and no net moment, and the values are for another. The pairs that Br bridges at over 140° are Pa–Br–Pa at 5.77 Å (180°).", "This is the lowest state found from 19 collinear starts. The list's distances and energies, per Pa, are from rougher runs with fewer k-points, on the structure relaxed from parallel spins. With the full k-points, and relaxed only where that promised a gain, the best other state lies within 0.1 meV per Pa of it. In the rougher runs, an opposed order at +0.8 meV per Pa has a gap in r²SCAN+rVV10 that is 0.10 eV wider than parallel spins'. The list leaves out further states, from +0.8 up."]}}